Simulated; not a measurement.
{"formula": "Sr2NiAuN", "space_group": "P4/mmm", "property": "Mössbauer parameters", "of": {"nucleus": "197Au"}, "method": {"name": "r²SCAN", "program": "dft", "known_error": "Those of linear gold(I) were 11 to 38% too small, and those of square-planar gold(III) up to 1.9 mm/s off, most of all where the measured one is near zero."}, "notes": ["Spin–orbit coupling is left out, which can move the gradients at and beside Au. In our tests it moved some heavy elements' by next to nothing, and Bi's in Bi₂Se₃ by over half.", "The line was fitted to shifts from −1.47 to +2.45 mm/s, so one outside that range may be further off."], "caution": "The crystal's structure or ground state is in some doubt; see the notes after the results.", "values": {"sites": {"Au": {"isomer_shift_mm_per_s": null, "quadrupole_splitting_mm_per_s": -1.09, "Vzz_1e21_V_per_m2": -10.3, "asymmetry": 0, "Vzz_axis": "along c (towards a neighbouring Au)"}}}, "structure": {"cell": {"a": 5.386, "c": 3.577}, "sites": [["Sr", "2e", 0, 0.5, 0.5], ["Ni", "1a", 0, 0, 0], ["Au", "1c", 0.5, 0.5, 0], ["N", "1b", 0, 0, 0.5]], "relaxed_in": "r²SCAN", "starting_structure": "a calculated one from the Alexandria database"}, "ground_state": {"method": "r²SCAN", "program": "dft", "energy_above_hull_meV_per_atom": 35, "magnetic_order": "none", "kind_of_order_is_decided_in_this_method": false}, "notes_on_the_results": {"notes": ["The parameters are for atoms at rest. Velocities are for the γ ray of 77.3 keV. The splitting has the sign of eQVzz, for the ground level's tabulated quadrupole moment Q of +547 mb (Stone, IAEA, INDC(NDS)-0833, 2021).", "At Au the isomer shift comes out as +7.70 mm/s.", "By Löwdin's projections in the DFT code, Au's d orbitals hold 9.71 electrons, and dxy + dx²−y² − (dxz + dyz)/2 − dz² is 0.00, with z along the axis of Vzz. These counts move charge from anions to cations, so they compare only between sites with like neighbours, and to about 0.03 electron. A positive imbalance makes Vzz more positive, but uneven p orbitals, which aren't counted, often outweigh it.", "The isomer shift is against a source in Pt, from the density at the nucleus by a straight line that is fitted to the measured shifts of 12 sites. It misses those by nearly a fifth of their range, so the shift isn't given as a value.", "The remaining notes are on the crystal's structure and ground state.", "The magnetic order is undecided, since the lowest states are too close to rank with confidence."]}, "run_times": {"this_property": ["r²SCAN single point with electric field gradients (5 atoms, 3,872 k-points): 40 s on 4 vCPUs (Intel Xeon).", "r²SCAN single point with electric field gradients on a coarser k-mesh as a check (5 atoms, 1,764 k-points): 50 s on 4 vCPUs (Intel Xeon).", "r²SCAN single point (5 atoms, 896 k-points): 16 s on 4 vCPUs (AMD EPYC).", "Together these used 7.1 vCPU-minutes."]}}